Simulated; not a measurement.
{"stack_from_the_bottom_up": "Cu(111) | Pt2Si(112)", "subject": "The electrical resistance and the adhesion of a clean, sharp join of two conductors, as at the floor of a via in a chip's wiring.", "series": ["Sharp joins with Cu(111) (what changes is the other conductor, and with it the match of the lattices)", "Sharp joins with Pt2Si(112) (what changes is the other conductor, and with it the match of the lattices)"], "method": {"structure": "Plane-wave PAW r²SCAN in our DFT code, at 0 K, with a smooth cutoff centred on 570 eV and no spin–orbit coupling. The slab has 140 atoms and 90 Å², with vacuum beyond it and a dipole correction. Its crystals share one plane lattice, at which each bulk was relaxed along the normal. Each lead's outer planes keep that bulk's spacing, and the upper ones move as one block. The rest was relaxed with 10 k-points in the plane and 0.2 eV of Gaussian smearing, without spin.", "search": "The learned potentials PET-MAD-XS and PET-MAD proposed forms, in 360 relaxations and short anneals. Those varied each crystal's translation and twin, and the number of each lead's atoms at its face (by whole formula units), which come from or go to its bulk. 2 of 2 independent searches ended within 0.01 J/m² of PET-MAD's lowest. r²SCAN relaxed 7 forms, and the lowest that kept both leads' crystals whole is given. The faces, their terminations and orientation, and the repeat were chosen, and not searched. The interfaces were kept sharp, so mixing and reaction weren't tried.", "resistance": "Landauer transmission at zero bias between two semi-infinite perfect crystals, from plane-wave PAW DFT in our DFT code, in r²SCAN, PBEsol, LAK (the meta-GGA of Lebeda, Aschebrock and Kümmel) and PBEsol+SOC (with spin–orbit coupling), all on one structure. The junction's potential comes from a slab of 280 atoms, with about 15 Å or more of each crystal, k-points that span 38 Å or more, a Gaussian smearing of 0.1 eV and no search for lower electronic states. Each crystal's potential comes from a bulk run of its own. The plane waves fade out smoothly around 570 eV in r²SCAN, 360 eV in PBEsol, 570 eV in LAK and 360 eV in PBEsol+SOC. The conductance per area, G, is averaged over the electrons' energies at 300 K, with the atoms at rest, and is summed over 58 inequivalent k-points in r²SCAN, on a fixed mesh of 14×8. With G₁ and G₂ the perfect crystals' ballistic conductances, the specific resistance is 1/G − (1/G₁ + 1/G₂)/2, a formula that takes the arriving electrons' directions to be randomised. 1 fΩ m² is 10⁻¹⁵ Ω m².", "adhesion": "The work of adhesion parts two materials. A bare lead is left with a perfect, pure face, for which any atoms come from or go to its bulk. Each half keeps the stack's plane lattice, and was shaken and relaxed by r²SCAN, with no search for reconstructions. The energies are single points with 22 k-points and 0.15 eV of smearing, extrapolated to none, each with a search for lower electronic states, which tries other magnetic orders in r²SCAN only. PBEsol and RPBE use r²SCAN's structures, scaled evenly to their own mean volume of the two leads."}, "checks_and_errors": {"resistance": "This method missed its lab check. On sharp joins of 27 pairs of elemental metals, the main method differed from the resistances measured in cold, mostly sputtered multilayers by a factor of 1.8 on average, with 16 too high, and several off by over threefold. A magnet counted by a quarter of the sum of its two spins' resistances. Without the 4 pairs that mix most in those samples the mean factor was 1.6. Where two pairs' measurements differ by over 75%, it ordered them rightly 83% of the time. Through a layer of h-BN it was many orders of magnitude under the one measurement, whose transferred sheet may not have been in clean contact. We found no usable measurement for a conducting liner, a residue or a compound's join. As a second code, SIESTA with TBtrans repeated 88 of our smaller junctions in PBEsol, on the same structures and by the same formula. Of those, 53 had a liner or residue, and 81 were drawn at random. It gave no result on 2 more. It hadn't finished 2 more. Our DFT code's whole resistance differed from SIESTA's by a median 1.9%, and by at most 17%.", "adhesion": "Works of adhesion missed our lab check, on 12 similar pairs, nearly all with Cu. Clean cells at 0 K differed from the measurements, most of which were made hot, by 99% of their size on average (10 too high).", "our_tests_of_these_stacks": "In 12 stacks, longer leads with refined k-points moved the resistance by under 4%, but by 9% through graphene. In eight, denser k-points moved the work by under 1%. Relaxing 4 Å more of each lead moved the work by up to 3%, and the resistance by up to 4% in six joins and by 5, 9 and 21% through three crystalline films. In 12 joins drawn at random, a search of twice the effort from another seed found a form over 0.01 J/m² lower once, by 0.02 J/m². Another orientation can change both values far more. ", "limits": "A real join is often rough, mixed or contaminated. A small repeat has no widely spaced misfit dislocations, and fixes the crystals' orientation and strain."}, "layers_in_r²SCAN": {"lower Cu": {"crystal": "fcc", "surface_cells": 16, "principal_strains_in_the_plane_percent": [2.4, -1.0], "strain_along_the_normal_percent": -0.5}, "upper Pt2Si": {"crystal": "space group I4/mmm", "surface_cells": 4, "principal_strains_in_the_plane_percent": [1.0, -2.3], "strain_along_the_normal_percent": 0.9, "least_angle_between_its_closest_rows_and_those_of_the_crystal_below_deg": 10}, "atoms_added_to_the_lower_and_the_upper_lead's_perfect_face": [0, 0]}, "resistance": {"by_method": {"r²SCAN": {"specific_resistance_fOhm_m2": 1.02, "conductance_per_fOhm_m2": 0.4748, "perfect_crystal's_ballistic_conductance_per_fOhm_m2": {"lower Cu": 1.11, "upper Pt2Si": 0.778}, "percent_of_channels_reflected": {"lower Cu": 57.4, "upper Pt2Si": 39.0}, "percent_that_must_reflect_for_want_of_a_channel_at_the_same_wavevector_of_this_cell": {"lower Cu": 30.0, "upper Pt2Si": 0.0}, "change_in_the_resistance_on_every_other_k_point_percent": 0.1}, "PBEsol": {"specific_resistance_fOhm_m2": 1.04, "conductance_per_fOhm_m2": 0.4706, "perfect_crystal's_ballistic_conductance_per_fOhm_m2": {"lower Cu": 1.11, "upper Pt2Si": 0.78}, "percent_of_channels_reflected": {"lower Cu": 57.7, "upper Pt2Si": 39.7}, "percent_that_must_reflect_for_want_of_a_channel_at_the_same_wavevector_of_this_cell": {"lower Cu": 30.0, "upper Pt2Si": 0.0}, "change_in_the_resistance_on_every_other_k_point_percent": 0.2}, "LAK": {"specific_resistance_fOhm_m2": 1.02, "conductance_per_fOhm_m2": 0.4728, "perfect_crystal's_ballistic_conductance_per_fOhm_m2": {"lower Cu": 1.11, "upper Pt2Si": 0.774}, "percent_of_channels_reflected": {"lower Cu": 57.6, "upper Pt2Si": 38.9}, "percent_that_must_reflect_for_want_of_a_channel_at_the_same_wavevector_of_this_cell": {"lower Cu": 30.0, "upper Pt2Si": 0.0}, "change_in_the_resistance_on_every_other_k_point_percent": 0.3}, "PBEsol+SOC": {"specific_resistance_fOhm_m2": 1.16, "conductance_per_fOhm_m2": 0.4354, "perfect_crystal's_ballistic_conductance_per_fOhm_m2": {"lower Cu": 1.11, "upper Pt2Si": 0.723}, "percent_of_channels_reflected": {"lower Cu": 60.9, "upper Pt2Si": 39.8}, "percent_that_must_reflect_for_want_of_a_channel_at_the_same_wavevector_of_this_cell": {"lower Cu": 35.0, "upper Pt2Si": 0.0}, "change_in_the_resistance_on_every_other_k_point_percent": 0.1}}, "range_across_methods_as_percent_of_their_mean": 13.4, "what_it_adds_to_a_via_of_10_by_10_nm_in_r²SCAN_ohm": 10.2, "specific_resistance_if_the_join_scattered_every_electron_at_random_from_r²SCAN's_leads_fOhm_m2": 1.09}, "adhesion": {"lower Cu | upper Pt2Si": {"work_of_adhesion_J_m2": {"r²SCAN": 2.5, "PBEsol": 2.68, "RPBE": 1.77}, "work_functions_of_the_parted_faces_in_r²SCAN_eV": {"lower half": 4.81, "upper half": 5.29}}}, "other_low_forms": [{"r²SCAN_energy_over_the_given_form_J_m2": 0.01, "r²SCAN_specific_resistance_fOhm_m2": 1.01}], "bonds_and_charges_in_r²SCAN": {"lower Cu | upper Pt2Si": {"spacing_of_the_two_first_layers_A": 2.2, "their_ranges_of_heights_A": [0.52, 0.1], "pairs_of_the_two_materials": {"Cu-Si": {"shortest_A": 2.38, "within_2.92_A": {"per_nm2": 10.0, "mean_A": 2.58}}, "Cu-Pt": {"shortest_A": 2.46, "within_3.22_A": {"per_nm2": 30.1, "mean_A": 2.76}}}, "atoms_at_the_interface": {"lower Cu": {"Cu": {"atoms": 16, "mean_bader_charge_e": 0.07}}, "upper Pt2Si": {"Si": {"atoms": 4, "mean_bader_charge_e": 1.36}, "Pt": {"atoms": 8, "mean_bader_charge_e": -0.87}}}}, "the leads' deeper relaxed planes": {"lower Cu": {"Cu": {"atoms": 32, "mean_bader_charge_e": 0.0}}, "upper Pt2Si": {"Si": {"atoms": 8, "mean_bader_charge_e": 1.67}, "Pt": {"atoms": 16, "mean_bader_charge_e": -0.79}}}, "net_bader_charge_e_per_nm2": {"lower Cu": 1.2, "upper Pt2Si": -1.2}}, "structure": {"about": "The relaxed slab. Its first 32 atoms and its next 24 are perfect crystal, which the lower and the upper lead continue.", "cell_A": [[6.8004, 0.0, 0.0], [-2.32, 13.2083, 0.0], [0.0, 0.0, 32.0]], "atoms_A": [["Cu", 4.547, 5.424, 8.554], ["Cu", 4.962, 7.9, 8.554], ["Cu", -1.424, 10.377, 8.554], ["Cu", -1.009, 12.854, 8.554], ["Cu", 1.726, 2.122, 8.554], ["Cu", 2.142, 4.598, 8.554], ["Cu", 2.557, 7.075, 8.554], ["Cu", 2.972, 9.551, 8.554], ["Cu", 3.387, 12.028, 8.554], ["Cu", 6.122, 1.296, 8.554], ["Cu", -0.264, 3.773, 8.554], ["Cu", 0.151, 6.249, 8.554], ["Cu", 0.566, 8.726, 8.554], ["Cu", 0.982, 11.202, 8.554], ["Cu", 3.717, 0.471, 8.554], ["Cu", 4.132, 2.947, 8.554], ["Cu", 3.983, 6.78, 6.5], ["Cu", 4.398, 9.256, 6.5], ["Cu", -1.987, 11.733, 6.5], ["Cu", 0.748, 1.001, 6.5], ["Cu", 1.163, 3.478, 6.5], ["Cu", 1.578, 5.954, 6.5], ["Cu", 1.993, 8.431, 6.5], ["Cu", 2.408, 10.907, 6.5], ["Cu", 5.143, 0.176, 6.5], ["Cu", 5.558, 2.652, 6.5], ["Cu", -0.827, 5.129, 6.5], ["Cu", -0.412, 7.605, 6.5], ["Cu", 0.003, 10.082, 6.5], ["Cu", 0.418, 12.558, 6.5], ["Cu", 3.153, 1.827, 6.5], ["Cu", 3.568, 4.303, 6.5], ["Si", 0.771, 6.059, 23.027], ["Si", -1.509, 9.361, 23.027], ["Si", 3.011, 12.663, 23.027], ["Si", 3.051, 2.757, 23.027], ["Pt", 5.291, 6.888, 23.029], ["Pt", 3.011, 10.19, 23.029], ["Pt", 3.051, 0.284, 23.029], ["Pt", 0.771, 3.586, 23.029], ["Pt", 3.052, 5.231, 23.025], ["Pt", 0.771, 8.533, 23.025], ["Pt", -1.509, 11.835, 23.025], ["Pt", 5.332, 1.929, 23.025], ["Si", 4.095, 6.159, 25.081], ["Si", 1.815, 9.461, 25.081], ["Si", -0.465, 12.763, 25.081], ["Si", -0.425, 2.857, 25.081], ["Pt", 1.815, 6.988, 25.083], ["Pt", -0.465, 10.29, 25.083], ["Pt", 6.375, 0.383, 25.083], ["Pt", 4.095, 3.686, 25.083], ["Pt", -0.425, 5.331, 25.079], ["Pt", 4.095, 8.633, 25.079], ["Pt", 1.815, 11.935, 25.079], ["Pt", 1.855, 2.028, 25.079], ["Cu", 6.183, 1.405, 14.68], ["Cu", -0.078, 3.831, 14.689], ["Cu", 0.391, 6.295, 14.688], ["Cu", 0.722, 8.746, 14.847], ["Cu", 0.972, 11.237, 14.648], ["Cu", 3.715, 0.507, 15.006], ["Cu", 4.239, 2.917, 14.573], ["Cu", 4.769, 5.428, 14.705], ["Cu", 5.191, 7.928, 14.662], ["Cu", -1.406, 10.437, 14.67], ["Cu", -1.005, 12.951, 14.704], ["Cu", 1.842, 2.244, 14.523], ["Cu", 2.366, 4.677, 15.043], ["Cu", 2.839, 7.129, 14.605], ["Cu", 3.068, 9.655, 14.775], ["Cu", 3.412, 12.122, 14.734], ["Cu", 5.7, 2.726, 12.616], ["Cu", -0.674, 5.199, 12.638], ["Cu", -0.25, 7.658, 12.656], ["Cu", 0.089, 10.117, 12.663], ["Cu", 0.485, 12.635, 12.684], ["Cu", 3.281, 1.851, 12.608], ["Cu", 3.676, 4.376, 12.678], ["Cu", 4.167, 6.824, 12.609], ["Cu", 4.48, 9.306, 12.662], ["Cu", -1.923, 11.799, 12.665], ["Cu", 0.832, 1.068, 12.604], ["Cu", 1.292, 3.58, 12.613], ["Cu", 1.753, 6.005, 12.668], ["Cu", 2.096, 8.505, 12.678], ["Cu", 2.497, 10.965, 12.682], ["Cu", 5.204, 0.251, 12.701], ["Cu", 5.114, 4.077, 10.603], ["Cu", 5.546, 6.547, 10.576], ["Cu", -0.87, 9.016, 10.609], ["Cu", -0.459, 11.492, 10.613], ["Cu", 2.286, 0.757, 10.585], ["Cu", 2.719, 3.24, 10.597], ["Cu", 3.133, 5.714, 10.592], ["Cu", 3.528, 8.192, 10.604], ["Cu", 3.937, 10.668, 10.604], ["Cu", 4.344, 13.144, 10.604], ["Cu", 0.31, 2.424, 10.57], ["Cu", 0.728, 4.906, 10.589], ["Cu", 1.142, 7.369, 10.605], ["Cu", 1.535, 9.847, 10.604], ["Cu", 1.946, 12.321, 10.626], ["Cu", 4.707, 1.587, 10.587], ["Si", 4.108, 6.065, 16.905], ["Si", 1.92, 9.333, 16.938], ["Si", -0.269, 12.603, 16.944], ["Si", -0.323, 2.696, 16.852], ["Pt", 1.828, 6.879, 16.904], ["Pt", -0.321, 10.154, 16.922], ["Pt", 6.559, 0.218, 16.911], ["Pt", 4.173, 3.608, 16.946], ["Pt", -0.389, 5.184, 16.907], ["Pt", 4.165, 8.503, 16.899], ["Pt", 1.988, 11.789, 16.93], ["Pt", 1.992, 1.842, 16.95], ["Si", 0.76, 6.016, 18.913], ["Si", -1.486, 9.325, 18.902], ["Si", 3.07, 12.643, 18.927], ["Si", 3.079, 2.734, 18.914], ["Pt", 5.294, 6.862, 18.949], ["Pt", 3.044, 10.159, 18.989], ["Pt", 3.106, 0.245, 19.001], ["Pt", 0.789, 3.549, 18.939], ["Pt", 3.044, 5.222, 18.98], ["Pt", 0.788, 8.496, 18.992], ["Pt", -1.463, 11.792, 18.971], ["Pt", 5.366, 1.901, 18.934], ["Si", 4.184, 6.038, 21.012], ["Si", 1.909, 9.338, 21.023], ["Si", -0.367, 12.643, 21.02], ["Si", -0.333, 2.739, 21.0], ["Pt", 1.9, 6.864, 20.992], ["Pt", -0.372, 10.166, 20.988], ["Pt", 6.473, 0.268, 20.98], ["Pt", 4.188, 3.561, 20.977], ["Pt", -0.338, 5.209, 20.977], ["Pt", 4.191, 8.509, 20.985], ["Pt", 1.917, 11.813, 20.996], ["Pt", 1.948, 1.917, 20.982]]}, "run_times": ["r²SCAN relaxation of a bulk crystal, in our DFT code (1 atoms): 6 s on 8 vCPUs (AMD EPYC).", "r²SCAN relaxation of a bulk crystal, in our DFT code (3 atoms): 35 s on 16 vCPUs (Intel Xeon).", "r²SCAN relaxation of the bulk crystals on their common plane lattice, in our DFT code (3 atoms): 78 s on 16 vCPUs (AMD EPYC).", "search for the stack's forms with the learned potentials PET-MAD-XS and PET-MAD, 2 runs (140 atoms): 739 to 945 s each on 16 vCPUs (AMD EPYC).", "r²SCAN relaxation of the stack, in our DFT code, 4 runs (140 atoms): 28 to 37 s each on one H100.", "r²SCAN relaxation of the stack, in our DFT code, 3 runs (138 to 139 atoms): 687 to 865 s each on 16 vCPUs (AMD EPYC, Intel Xeon).", "r²SCAN single point of a strained bulk crystal, in our DFT code (1 atoms): 62 s on 16 vCPUs (AMD EPYC).", "r²SCAN single point, in our DFT code, 3 runs (80 to 140 atoms): 39 to 79 s each on one H100.", "r²SCAN relaxation of one of the parted halves, in our DFT code, 2 runs (60 to 80 atoms): 124 to 407 s each on 16 vCPUs (AMD EPYC, Intel Xeon).", "r²SCAN single point, in our DFT code, in which at least one calculation stopped for want of memory: 583 s on 16 vCPUs (AMD EPYC).", "PBEsol relaxation of a bulk crystal, in our DFT code (1 atoms): 5 s on 8 vCPUs (AMD EPYC).", "PBEsol relaxation of a bulk crystal, in our DFT code (3 atoms): 17 s on 16 vCPUs (AMD EPYC).", "PBEsol single point, in our DFT code, 2 runs (60 to 80 atoms): 420 to 2,435 s each on 16 vCPUs (Intel Xeon).", "RPBE relaxation of a bulk crystal, in our DFT code (1 atoms): 5 s on 8 vCPUs (AMD EPYC).", "RPBE relaxation of a bulk crystal, in our DFT code (3 atoms): 30 s on 16 vCPUs (Intel Xeon).", "RPBE single point, in our DFT code, in which at least one calculation stopped for want of memory: 368 s on 16 vCPUs (Intel Xeon).", "RPBE single point, in our DFT code, 2 runs (80 to 140 atoms): 24 to 42 s each on one H100.", "r²SCAN single point, in our DFT code (60 atoms): 561 s on 16 vCPUs (AMD EPYC).", "RPBE single point, in our DFT code (60 atoms): 618 s on 16 vCPUs (Intel Xeon).", "PBEsol single point, in our DFT code (140 atoms): 46 s on one H100.", "r²SCAN transmission in our DFT code, 2 runs (280 atoms): 186 to 187 s each on one H100.", "PBEsol transmission in our DFT code (280 atoms): 112 s on one H100.", "LAK transmission in our DFT code (280 atoms): 189 s on one H100.", "PBEsol+SOC transmission in our DFT code (280 atoms): 875 s on one H100."]}